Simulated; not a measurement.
{"formula": "BaCu4Ga6", "space_group": "P-6m2", "property": "relaxed structure and formation energy", "method": {"name": "r²SCAN", "program": "dft", "known_error": "On alloys and other crystals with few anions or none in our tests, it missed measured formation enthalpies by 0.05 eV per atom and volumes by 1.5% on average. Its competing phases and elements may have used any of our builds. Put on one zero, their energies agreed within 0.13 meV per atom in nine of ten, but about one magnetic run in fifty ended in another state."}, "notes": ["A learned potential took the relaxation's first steps, and DFT finished it. No distortion of lower symmetry was looked for, except any that an order of spins or orbitals brings, so the crystal may be unstable against one.", "The hull is built from a list of measured and predicted phases of these elements, in the same method. Most of those were relaxed by a learned potential and then loosely by DFT, which in a few left the potential's cell as it was.", "In our tests the cohesive energies of 22 transition metals missed by 0.4 eV per atom on average, and a compound carries its elements' errors in proportion.", "The states at the Fermi level are averaged over about 0.1 eV.", "A label such as Cu1 counts that element's sites, in the structure's order.", "The formation energy is relative to bcc Ba, fcc Cu and α-Ga.", "Our list of phases has no other structure of this formula, so none was compared."], "structure": {"cell": {"a": 7.157, "c": 4.158}, "sites": [["Ba", "1a", 0, 0, 0], ["Cu", "1c", "1/3", "2/3", 0], ["Cu", "3k", 0.7854, 0.2146, 0.5], ["Ga", "3j", 0.5371, 0.4629, 0], ["Ga", "3k", 0.2045, 0.7955, 0.5]], "relaxed_in": "r²SCAN", "before_relaxation": {"source": "a calculated one from the Alexandria database", "space_group": "P-6m2", "cell": {"a": 7.221, "c": 4.259}, "sites": [["Ba", "1a", 0, 0, 0], ["Cu", "1c", "1/3", "2/3", 0], ["Cu", "3k", 0.7859, 0.2141, 0.5], ["Ga", "3j", 0.537, 0.463, 0], ["Ga", "3k", 0.204, 0.796, 0.5]]}}, "values": {"formation_energy_eV_per_atom": -0.212, "energy_above_hull_meV_per_atom": 83, "cohesive_energy_eV_per_atom": 3.36, "band_gap_eV": 0.0, "states_at_fermi_level_per_eV_per_atom": 0.28, "unenhanced_sommerfeld_coefficient_mJ_per_K2_per_mol_of_atoms": 0.65, "density_g_per_cm3": 7.29, "volume_Å3_per_atom": 16.77, "magnetic_order": "none", "dimensions_of_bonding": 3, "is_polar": false, "nearest_neighbours_Å": {"Cu–Ga": 2.53, "Cu–Cu": 2.55, "Ba–Ga": 3.28}, "neighbours": {"Ba": "12 Ga (6 at 3.28 and 6 at 3.61 Å) and 6 Cu at 3.38 Å", "Cu1": "9 Ga (3 at 2.53 and 6 at 2.62 Å)", "Cu2": "2 Cu at 2.55 Å, 6 Ga (4 at 2.59 and 2 at 2.60 Å) and 2 Ba at 3.38 Å", "Ga1": "5 Cu (1 at 2.53 and 4 at 2.59 Å), 6 Ga (2 at 2.78 and 4 at 3.04 Å) and 2 Ba at 3.61 Å", "Ga2": "4 Cu (2 at 2.60 and 2 at 2.62 Å), 6 Ga (2 at 2.77 and 4 at 3.04 Å) and 2 Ba at 3.28 Å"}, "lowest_mixture_of_other_formulas": [{"formula": "BaGa4", "space_group": "I4/mmm", "share_of_atoms": 0.455, "formation_energy_eV_per_atom": -0.509, "structure_is_from": "the Materials Project"}, {"formula": "Cu9Ga4", "space_group": "P-43m", "share_of_atoms": 0.411, "formation_energy_eV_per_atom": -0.118, "structure_is_from": "the Materials Project"}, {"formula": "Cu10Ga7", "space_group": "C2/m", "share_of_atoms": 0.134, "formation_energy_eV_per_atom": -0.121, "structure_is_by_analogy": true}], "energy_above_that_mixture_meV_per_atom": 83}, "notes_on_the_results": {"notes": ["No lower state came from starting with parallel spins."]}, "run_times": {"relaxation_and_ground_state": ["The learned potential PET-MAD, first guess at the structure, which DFT may not use (11 atoms): 10 s on 4 vCPUs (AMD EPYC).", "r²SCAN single point, 5 runs (11 atoms): from 16 s (225 k-points, light settings) to 39 s (588 k-points) on 4 vCPUs (Intel Xeon), summing to 2.2 min.", "r²SCAN relaxation (11 atoms, 243 k-points, 5 steps): 29 s on 4 vCPUs (Intel Xeon).", "r²SCAN relaxation (11 atoms, 588 k-points, 4 steps): 17 s on 16 vCPUs (Intel Xeon).", "r²SCAN single point with band energies (11 atoms, 360 k-points, bands at 120 k-points): 25 s on 16 vCPUs (Intel Xeon).", "Together these used 23 vCPU-minutes."]}}